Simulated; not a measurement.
{"formula": "Tl4SiS4", "space_group": "Cc", "property": "band gap", "method": {"name": "HSE06, without phonons or spin–orbit coupling, but for the values that name the coupling", "program": "dft", "known_error": "In our tests on 56 compounds of Tl, Pb or Bi, HSE06 without spin–orbit coupling missed the measured gap by 0.5 eV on average, and was usually too wide."}, "notes": ["HSE06's band edges were sought on its k-mesh, at points where the ground state's bands lie at or near their edges, and where its own levels pointed to a narrower gap. So a place that symmetry doesn't fix is usually taken from those bands, and is only rough.", "The change that spin–orbit coupling makes to the gap is from HSE06 made self-consistent with it.", "In our tests on 16 gaps under 4 eV, HSE06 with the coupling was 0.2 eV narrower than measured on average, and it can be 1 eV narrower in an ionic crystal.", "Coordinates of k are in the reciprocal axes of the conventional cell."], "structure": {"cell": {"a": 12.526, "b": 11.184, "c": 7.513, "beta": 112.79}, "sites": [["Tl", "4a", 0, -0.0022, 0], ["Tl", "4a", 0.0902, 0.2909, 0.4738], ["Tl", "4a", 0.1625, 0.374, 0.9953], ["Tl", "4a", 0.2967, 0.1133, 0.9042], ["Si", "4a", 0.3731, 0.2102, 0.4487], ["S", "4a", 0.2066, 0.1475, 0.2644], ["S", "4a", 0.3523, 0.3484, 0.6271], ["S", "4a", 0.456, 0.2779, 0.2709], ["S", "4a", 0.4693, 0.0641, 0.6211]], "relaxed_in": "r²SCAN+rVV10", "starting_structure": "a calculated one from the Materials Project"}, "values": {"band_gap_eV": 2.44, "gap_type": "indirect", "valence_top_at": "zone-boundary point k = (1, 0, 0)", "conduction_bottom_at": "near k = (0.26, 0, −0.12)", "least_direct_gap_eV": 2.68, "least_direct_gap_at": "near k = (0.22, 0, 0.27)", "band_gap_with_spin_orbit_eV": 2.19, "least_direct_gap_with_spin_orbit_eV": 2.48}, "measured": ["Measured on Tl4SiS4 (phase not stated): band gap 2.2 eV."], "ground_state": {"method": "r²SCAN+rVV10", "program": "dft", "energy_above_hull_meV_per_atom": 0, "band_gap_eV": 2.11, "band_gap_with_spin_orbit_eV": 1.84, "magnetic_order": "none"}, "run_times": {"this_property": ["HSE06 single point with band energies, 2 runs (18 atoms): 44 s (12 k-points, bands at 4 k-points) and 70 s (3×3×3 k-mesh, bands at 7 k-points) on 16 vCPUs (AMD EPYC).", "HSE06+SOC single point with band energies (18 atoms, 12 k-points, bands at 4 k-points): 3.9 min on 32 vCPUs (AMD EPYC).", "Together these used 2.6 vCPU-hours."]}}